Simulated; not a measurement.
{"property": "formation energy and charge levels of a defect in a 2D semiconductor or insulator", "host": "monolayer PtS₂ (1T)", "formula": "PtS2", "defect": "Cr on a site of Pt", "symbol": "Cr_Pt", "series": ["Atoms on a site of Pt, in monolayer PtS₂, with what is put in changing", "Monolayers with Cr on the site of a cation, with the host changing"], "method": "Plane-wave PAW DFT in our DFT code, on a free-standing monolayer that repeats only in its plane, with no symmetry and no vibrations. r²SCAN+rVV10 made 75 rough relaxations in a cell of 36 sites at one k-point, from different sites, remade bonds, random moves and net spins, and from the lowest neutral shapes among 120 relaxations in a learned potential. The search had no starts from the learned potential PET-MAD. In 3,051 other cases its starts gave a neutral form over 0.1 eV (4% of a typical gap) below the other first starts' in 1.0%, and such a form of another defect in 2.4%. That test covered only neutral states. r²SCAN+rVV10 relaxed the lowest few at each charge in the main cell of 75 sites at Γ, and HSE06, which has no dispersion here, relaxed the lowest few of those, and each charge's shape at the next. r²SCAN+rVV10 also tried HSE06's lowest. rev-vdW-DF2 relaxed only r²SCAN+rVV10's lowest, or failing that HSE06's. Each of these three functionals has its own lattice, which is held. Forces were brought under 0.025 eV/Å. The charges from −2 to +2 were tried. The screened hybrid is a single point on HSE06's structure. It is r²SCAN with a share of exact exchange that follows the sheet's calculated screening, from 7% at short range to 100% at long range. Spin–orbit coupling is only in the values that name it, which are single points with any moment along the normal. Each listed charge's lowest state in the main cell was tested by our DFT code's search for lower electronic states. A charged cell is corrected to a lone defect by our own form of the dielectric-slab correction (after Komsa and others, Phys. Rev. X 4, 031044), with r²SCAN+rVV10's static polarisabilities and the far atoms' potentials.", "lab_check_and_known_error": "This kind missed its lab check for levels, sites and ionisation energies, and passed it for the type of doping. The levels were measured by tunnelling in Mo and W dichalcogenides on substrates, while these sheets are free, and are themselves uncertain by 0.1 to 0.35 eV. With spin–orbit shifts added, HSE06's one-electron levels missed 21 measured depths by 0.30 eV on average (14% of the gap, against a mark of 10%), mostly by being shallower, and ordered 87% of clearly different pairs rightly. Its charge transition levels missed 12 by 0.29 eV (15%), the screened hybrid's by 0.27 (14%), and both ordered only 55% rightly. HSE06 had the measured type of doping in 24 of 26 cases, and the site, shape or spin in 10 of 14, some of them measured on thicker crystals, and two hosts' ionisation energies missed by 3% on average. Before doubtful measurements were set aside those were 25 of 29, 10 of 15 and, for three hosts, 6%. No formation energy was checked against a measurement. In r²SCAN+rVV10, and mostly in Mo and W dichalcogenides, a cell about twice as large moved formation energies and levels by 0.02 eV on average (under 1% of the mean energy or gap), though a shallow carrier's can move by 0.2. In that functional VASP repeated 49 formation energies to 0.02 eV on average (0.7% of their mean size), and 99 levels to under 0.01 eV (0.3% of the gap). In 59 cases from across this kind, a search with three times the starts found an HSE06 state that was over 0.1 eV lower (4% of a typical gap) at 10 of 195 charges, by up to 0.85 eV, though at none in a Mo or W dichalcogenide.", "definitions": "A defect counts as named while its guests stay near their sites and no other atom leaves its own by most of a bond. Other defects of the same atoms, such as swaps, weren't searched in full. Charge transition levels are thermodynamic, between the lowest shapes and spins found at each charge, and include the weakly screened energy of charging a sheet in vacuum. Of the band gaps, only the screened hybrid's and G₀W₀'s have that energy too, so a level just beyond another method's edge (a negative depth) can be inside a free sheet's gap. The screened hybrid's depths can be a few tenths of an eV too large, as its gap is mostly wider than G₀W₀'s and lacks spin–orbit coupling. A substrate or a dielectric would narrow the gap, and make donors and acceptors shallower. A carrier spreads over the cell if its mean weight on the outer half of the atoms is over 60% of that on all. A charge that is only such a carrier isn't counted, and a method that doesn't hold a charge has no value for its levels. A defect that is positive at mid-gap acts as a donor, and one that is negative as an acceptor, while a neutral one may still be a deep trap. There two charges are given where a level lies within 0.1 eV, and a neutral defect's spread carrier counts as given up. The screening length is 2π times the in-plane polarisability. One-electron levels are Kohn–Sham eigenvalues above that method's valence band, aligned by the far atoms with no charge correction. They're among the ten bands on either side of the last filled one, less those that spread over the cell. Without spin or spin–orbit coupling each holds two electrons. HSE06's solid reservoirs have r²SCAN+rVV10's cells, which are scaled to its own minimum unless they hold layers, chains or molecules. In a limit that is rich in one of the host's elements, the monolayer sets the other's, and no further compound is considered. A method in which the monolayer is unstable against its elements has no such limits. Heights count from the bent sheet, and nearest atoms are in Å from the defect's middle, with z along the normal. Moments are Hirshfeld's. A small v is a vacancy.", "notes": ["HSE06 suits metals poorly, so its formation energies that rest on metallic Pt are less sure, though the levels don't rest on that. In HSE06, r²SCAN+rVV10 and rev-vdW-DF2 that metal has a cohesion of about 4.9, 6.1 and 5.9 eV an atom.", "The functionals differ over magnetic metals, and HSE06 suits them least, so formation energies from metallic Cr are less sure, though the levels don't rest on that. In HSE06, r²SCAN+rVV10 and rev-vdW-DF2 that metal has 3.2, 2.4 and 0.7 μB, and a cohesion of 2.8, 3.7 and 4.3 eV an atom.", "Cr_Pt(+1) has opposed moments in HSE06, which favours them, so it may be a broken-symmetry stand-in for the true spin state. Its largest moment is 2.9 μB there, and 2.5 in r²SCAN+rVV10.", "Cr_Pt(+1) ended with other moments in rev-vdW-DF2 than it started with.", "Cr_Pt(0) has opposed moments in HSE06, which favours them, so it may be a broken-symmetry stand-in for the true spin state. Its largest moment is 3.0 μB there, and 2.6 in r²SCAN+rVV10.", "Cr_Pt(0) has its Cr 0.19 Å from the site in r²SCAN+rVV10, from which rev-vdW-DF2 starts, against HSE06's 0.00.", "In r²SCAN+rVV10 the level to the charge +2 lies well inside the valence band, and isn't listed.", "At the charge -2, HSE06 didn't hold a further electron at the defect."], "host_values": {"lattice_constants_Å": {"HSE06": [3.525], "r²SCAN+rVV10": [3.524], "rev-vdW-DF2": [3.551]}, "bonds_in_HSE06_Å": {"Pt–S": [2.38]}, "band_gap_eV": {"HSE06": 2.69, "screened hybrid": 3.16, "r²SCAN+rVV10": 2.06, "rev-vdW-DF2": 1.76, "r²SCAN+rVV10 with spin–orbit coupling": 2.02, "G₀W₀ from r²SCAN, on HSE06's structure": 3.03}, "valence_band_from_the_vacuum_eV": {"HSE06": -7.02, "screened hybrid": -7.26, "r²SCAN+rVV10": -6.68, "rev-vdW-DF2": -6.56, "r²SCAN+rVV10 with spin–orbit coupling": -6.6}, "static_screening_length_in_r²SCAN+rVV10_Å": 37.1, "carriers_trapped_by_the_perfect_sheet": {"about": "In the same cells and methods, the sheet with no defect was searched for a pair of holes or of electrons that traps itself, from joined atoms and broken bonds, and in HSE06 for a single carrier, from a few distortions. A positive depth means that they are lower trapped than in the band, and a negative one that the state is metastable. No barrier to trapping was calculated, and none of this was checked against a measurement.", "states": [{"carriers": "an electron", "structure_in_HSE06": "No bond is made or broken. The largest moment is 0.37 μB, on Pt.", "transition": "(0/-1)", "below_the_conduction_band_eV": {"HSE06": -0.29, "screened hybrid": 0.0}}, {"carriers": "a hole", "structure_in_HSE06": "No bond is made or broken. The largest moment is 0.27 μB, on S.", "transition": "(+1/0)", "above_the_valence_band_eV": {"HSE06": -0.38}}]}, "formation_energy_eV_per_formula_unit": {"HSE06": -1.43, "r²SCAN+rVV10": -1.1, "rev-vdW-DF2": -0.99}}, "formation_energy_when_neutral_eV": {"from bcc Cr and fcc Pt": {"HSE06": 0.03, "r²SCAN+rVV10": -0.4, "rev-vdW-DF2": -0.01}, "on the two limits": "They are lower bounds, since a guest's own compounds with the host's elements may form first, which can raise them by several eV.", "Pt-rich, with Cr from bcc Cr": {"HSE06": 0.03, "r²SCAN+rVV10": -0.4, "rev-vdW-DF2": -0.01}, "S-rich, with Cr from bcc Cr": {"HSE06": -1.4, "r²SCAN+rVV10": -1.5, "rev-vdW-DF2": -1.01}}, "charge_with_the_Fermi_level_at_mid_gap": {"HSE06": "-1", "screened hybrid": "-1", "r²SCAN+rVV10": "-1", "rev-vdW-DF2": "0 or -1"}, "charges_stable_within_the_gap": {"HSE06": [0, -1], "screened hybrid": [1, 0, -1]}, "charge_transition_levels": [{"transition": "(+1/0)", "from_the_vacuum_eV": {"HSE06": -7.14, "screened hybrid": -7.0, "r²SCAN+rVV10": -6.84, "rev-vdW-DF2": -6.6, "r²SCAN+rVV10 with spin–orbit coupling": -6.83}, "above_the_valence_band_eV": {"HSE06": -0.13, "screened hybrid": 0.27, "r²SCAN+rVV10": -0.16, "rev-vdW-DF2": -0.04, "r²SCAN+rVV10 with spin–orbit coupling": -0.23}, "below_the_conduction_band_eV": {"HSE06": 2.81, "screened hybrid": 2.89, "r²SCAN+rVV10": 2.22, "rev-vdW-DF2": 1.8, "r²SCAN+rVV10 with spin–orbit coupling": 2.25}}, {"transition": "(0/-1)", "from_the_vacuum_eV": {"HSE06": -6.2, "screened hybrid": -6.1, "r²SCAN+rVV10": -5.88, "rev-vdW-DF2": -5.65, "r²SCAN+rVV10 with spin–orbit coupling": -5.88}, "above_the_valence_band_eV": {"HSE06": 0.81, "screened hybrid": 1.16, "r²SCAN+rVV10": 0.79, "rev-vdW-DF2": 0.91, "r²SCAN+rVV10 with spin–orbit coupling": 0.72}, "below_the_conduction_band_eV": {"HSE06": 1.87, "screened hybrid": 2.0, "r²SCAN+rVV10": 1.27, "rev-vdW-DF2": 0.85, "r²SCAN+rVV10 with spin–orbit coupling": 1.29}}], "agreement_of_the_methods": "HSE06, r²SCAN+rVV10 and rev-vdW-DF2 disagree on the sign of the formation energy from the elements, and span 0.43 eV, or 108% of the largest. HSE06, screened hybrid, r²SCAN+rVV10 and rev-vdW-DF2 agree on its charge at mid-gap, though a level lies close to there. From the vacuum, the 4 functionals' (+1/0) levels span 0.54 eV, or 20% of HSE06's gap. From the vacuum, the 4 functionals' (0/-1) levels span 0.55 eV, or 20% of HSE06's gap.", "states": [{"charge": 1, "method": "HSE06", "net_spin_μB": 1, "structure": "One Cr lies 0.19 Å sideways from a site of Pt, with 6 S at 2.37, 2.41 (×2), 2.46 (×2) and 2.50 Å.", "largest_moments_μB": ["Cr 2.94", "S -0.21", "S -0.21", "S -0.21", "S -0.21", "S -0.20", "S -0.20"], "Bader_charges_e": ["Cr +1.36"], "one_electron_levels_in_the_gap_eV": {"HSE06": ["0.48: up, empty, 72% on S, 21% on Pt, 7% on Cr", "0.55: up, empty, 70% on S, 20% on Pt, 9% on Cr"], "r²SCAN+rVV10 with spin–orbit coupling": ["0.24: empty", "0.36: empty", "1.85 (×2): empty", "1.91 (×2): empty", "1.96 (×2): empty", "2.00: empty"]}, "charge_correction_eV": 0.77, "nearest_atoms": ["Cr 0.00 0.00 -0.02", "S 1.87 -1.08 1.23", "S -1.67 0.97 -1.39", "S 1.90 0.93 -1.27", "S 0.15 -2.11 -1.27", "S -1.64 -1.13 1.34", "S 0.16 1.99 1.33", "Pt -3.31 -0.09 -0.02", "Pt -1.57 2.92 -0.02", "Pt 1.89 -3.10 -0.01", "Pt 3.64 -0.08 -0.01", "Pt 1.90 2.93 0.02", "Pt -1.58 -3.11 0.02"], "next_states_found": [{"higher_by_eV": {"HSE06": 0.06}, "net_spin_μB": 3, "structure": "One Cr lies 0.34 Å sideways from a site of Pt, with 6 S at 2.30 (×2), 2.41 (×2) and 2.45 (×2) Å and 1 Pt at 3.09 Å."}, {"higher_by_eV": {"HSE06": 0.11}, "net_spin_μB": 5, "structure": "One Cr lies on a site of Pt, with 6 S at 2.43 Å."}]}, {"charge": 0, "method": "HSE06", "net_spin_μB": 2, "structure": "One Cr lies on a site of Pt, with 6 S at 2.41 (×2) and 2.44 (×4) Å.", "largest_moments_μB": ["Cr 2.98", "S -0.15", "S -0.15", "S -0.15", "S -0.15", "S -0.05", "S -0.05"], "Bader_charges_e": ["Cr +1.39"], "one_electron_levels_in_the_gap_eV": {"HSE06": ["0.00: up, filled, 84% on S, 13% on Pt", "0.10: up, filled, 76% on S, 20% on Pt", "0.59: up, empty, 75% on S, 21% on Pt", "0.02: down, filled, 79% on S, 18% on Pt"], "r²SCAN+rVV10 with spin–orbit coupling": ["0.02 (×2): filled", "0.06: filled", "0.11: filled", "0.16: filled", "0.46: empty", "1.98: empty"]}, "nearest_atoms": ["Cr 0.00 0.00 0.00", "S -1.78 -1.03 1.24", "S 1.78 1.03 -1.25", "S 0.03 2.06 1.30", "S -0.03 -2.06 -1.30", "S 1.80 -1.01 1.30", "S -1.80 1.01 -1.31", "Pt -1.72 2.99 0.00", "Pt 1.73 -2.99 0.00", "Pt -3.51 -0.01 -0.04", "Pt 3.51 0.01 0.04", "Pt 1.77 3.04 0.03", "Pt -1.77 -3.04 -0.04"], "next_states_found": [{"higher_by_eV": {"HSE06": 0.05}, "net_spin_μB": 4, "structure": "One Cr lies on a site of Pt, with 6 S at 2.41 (×4) and 2.44 (×2) Å."}]}, {"charge": -1, "method": "HSE06", "net_spin_μB": 3, "structure": "One Cr lies on a site of Pt, with 6 S at 2.42 Å.", "largest_moments_μB": ["Cr 2.95"], "Bader_charges_e": ["Cr +1.43"], "one_electron_levels_in_the_gap_eV": {"HSE06": ["0.01 (×2): up, filled, 78% on S, 16% on Pt, 6% on Cr", "0.19: up, filled, 88% on S, 9% on Pt", "0.27 (×2): up, filled, 76% on S, 20% on Pt", "0.12: down, filled, 88% on S, 10% on Pt", "0.23 (×2): down, filled, 77% on S, 20% on Pt"], "r²SCAN+rVV10 with spin–orbit coupling": ["0.02: filled", "0.09 (×2): filled", "0.20: filled", "0.23 (×3): filled", "0.26: filled", "0.35 (×2): filled"]}, "charge_correction_eV": 0.83, "nearest_atoms": ["Cr 0.00 0.00 0.00", "S 0.00 2.06 1.26", "S 1.79 1.03 -1.26", "S 1.79 -1.03 1.26", "S -1.79 -1.03 1.26", "S 0.00 -2.06 -1.26", "S -1.79 1.03 -1.26", "Pt -1.76 3.04 0.00", "Pt 1.76 -3.04 0.00", "Pt 3.51 0.00 0.00", "Pt 1.76 3.04 0.00", "Pt -1.76 -3.04 0.00", "Pt -3.51 0.00 0.00"]}], "lowest_neutral_shapes_of_the_search": [{"method": "r²SCAN+rVV10, roughly, in the small cell", "above_the_lowest_eV": 0.0, "net_spin_μB": 2, "structure": "One Cr lies 0.20 Å sideways from a site of Pt, with 6 S at 2.34 (×2), 2.40, 2.42, 2.45 and 2.47 Å and 1 Pt at 3.24 Å."}, {"method": "r²SCAN+rVV10, roughly, in the small cell", "above_the_lowest_eV": 1.48, "net_spin_μB": 0, "structure": "One Cr lies 0.11 Å along the normal and 0.42 Å sideways from a site of Pt, with 6 S at 2.20, 2.28 (×2), 2.42 (×2) and 2.63 Å and 2 Pt at 3.10 Å."}], "run_times": ["r²SCAN+rVV10 single point in our DFT code (36 atoms): 13 s on 4 vCPUs (AMD EPYC).", "r²SCAN+rVV10 rough relaxations of the search, up to eight in turn, in our DFT code, 19 runs (36 atoms): 34 to 870 s each on 4 vCPUs (AMD EPYC 9755).", "relaxations with a learned potential, and not DFT (36 atoms): 4 s on one shared H100.", "r²SCAN+rVV10 single point in our DFT code, 5 runs (75 atoms): 23 to 100 s each on 16 vCPUs (AMD EPYC, AMD EPYC 9755, Intel Xeon 6975P-C).", "r²SCAN+rVV10 relaxation in our DFT code, 16 runs (75 atoms): 100 to 456 s each on 16 vCPUs (AMD EPYC 9755, Intel Xeon 6975P-C, Intel Xeon Platinum 8488C).", "HSE06 single point in our DFT code (75 atoms): 12 s on one H200.", "HSE06 relaxation in our DFT code, 12 runs (75 atoms): 12 to 29 s each on one H100.", "HSE06 search for a lower electronic state in our DFT code, 4 runs (75 atoms): 26 to 28 s each on one H100.", "r²SCAN+rVV10 search for a lower electronic state in our DFT code, 3 runs (75 atoms): 239 to 291 s each on 16 vCPUs (AMD EPYC 9755, Intel Xeon 6975P-C).", "screened hybrid single point in our DFT code (75 atoms): 20 s on one H200.", "screened hybrid single point with a search for a lower electronic state in our DFT code, 3 runs (75 atoms): 61 to 95 s each on one H100.", "rev-vdW-DF2 single point in our DFT code (75 atoms): 12 s on 16 vCPUs (AMD EPYC).", "rev-vdW-DF2 relaxation with a search for a lower electronic state in our DFT code, 3 runs (75 atoms): 104 to 218 s each on 16 vCPUs (AMD EPYC 9755, Intel Xeon 6975P-C).", "r²SCAN+rVV10 spin–orbit single point in our DFT code (75 atoms): 12 s on one H200.", "r²SCAN+rVV10 spin–orbit single point with a search for a lower electronic state in our DFT code, 3 runs (75 atoms): 19 to 29 s each on one H100."]}